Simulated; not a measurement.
{"formula": "CdSiAsP", "space_group": "Cc", "property": "point defect", "of": {"defect": "Nb on Si's site"}, "method": {"name": "r²SCAN supercell at one k-point, searched from several starting structures in PBEsol, corrected for its size, and set against HSE06's band edges", "program": "VASP 6.6.1, with our DFT code for the band edges and the permittivity, and pydefect 0.10.1 for the correction"}, "notes": ["Charges from +1 to −3 were calculated, in a supercell of 48 atoms whose images lie 10.6 Å apart. There, at one mean-value k-point, away from Γ, VASP relaxed 18 defect structures with PBEsol, and then, with r²SCAN, the best at each charge that the defect held. A relaxation stops, often at its first step in the second functional, once it is predicted to gain under 4 meV more in the first or 8 meV in the second, and that gain is counted. One that runs out of steps may have up to 50 meV left. The size correction (after Kumagai and Oba) uses a static permittivity of 12.5 to 13.2 by axis.", "Where Nb has a partly filled d or f shell, its levels are less sure, since r²SCAN misplaces such a shell.", "Each charge's spin was chosen at a k-point that splits degenerate levels, and in PBEsol unless another came close there, so a higher one may be the true one. Only the nearest neighbours are listed, so longer bonds may be left out.", "The remaining notes are on the crystal's structure and ground state.", "The gap in r²SCAN is typically 20 to 30% too narrow, by our tests."], "caution": "Some of these results are doubtful; see the notes after them.", "values": {"host_band_gap_eV": 1.82, "stable_charges": [1, 0, -1], "transition_levels": [{"charges": "+1/0", "above_valence_band_eV": 0.59, "below_conduction_band_eV": 1.23}, {"charges": "0/-1", "above_valence_band_eV": 1.33, "below_conduction_band_eV": 0.49}], "formation_energy_with_fermi_level_at_valence_band_top_eV": {"+1": 1.79, "0": 2.38, "-1": 3.7, "-2": 6.02}, "formation_energy_with_fermi_level_in_mid_gap_eV": 2.38, "growth_for_these_energies": {"favours_the_defect": "most", "chemical_potentials_from_elements_at_0_K_eV": {"Nb": -1.93, "Si": -0.37}, "in_equilibrium_with": ["solid CdSiAs₂ from the Materials Project", "solid CdSiP₂ from the Materials Project", "solid Cd₃As₂ from the Materials Project", "solid CdAs₂ from the Materials Project", "solid NbP from the Materials Project"]}, "unpaired_electrons": {"+1": 0, "0": 1, "-1": 2}, "capture_of_a_carrier": {"charge_before": 1, "captures": "electron", "zero_phonon_line_eV": 1.23, "relaxation_energy_eV": 0.09, "mean_phonon_energy_meV": null, "huang_rhys_factor": null, "classical_barrier_to_nonradiative_capture_eV": null, "emission_peak_if_radiative_eV": 1.14, "emission_width_at_300_K_eV": 0.16}}, "structure": {"cell": {"a": 8.217, "b": 8.213, "c": 6.694, "beta": 127.05}, "sites": [["Cd", "4a", 0, 0.1332, 0], ["Si", "4a", 0.0128, 0.38, 0.5], ["As", "4a", 0.1545, 0.1443, 0.7493], ["P", "4a", 0.1121, 0.3991, 0.251]], "relaxed_in": "r²SCAN", "starting_structure": "a calculated one from the Open Quantum Materials Database"}, "ground_state": {"method": "r²SCAN", "program": "our DFT code", "energy_above_hull_meV_per_atom": 3, "magnetic_order": "none"}, "notes_on_the_results": {"notes": ["Aligned by the mean electrostatic potential, HSE06's valence-band top lies 0.24 eV below r²SCAN's, and its conduction-band bottom 0.11 eV above r²SCAN's, whose gap is 1.46 eV with the supercell's settings. Unless it is said below, a deep level stays put while those edges move, so its depth changes by that edge's shift.", "At a charge of +1, it has 2 P at 2.41 Å and 2 As at 2.47 Å, where Si had 2 P at 2.26 Å and 2 As at 2.36 Å. At a charge of 0, with one unpaired electron and 83% of the atoms' spin on one Nb, it has 2 P at 2.42 Å and 2 As at 2.50 Å, where Si had 2 P at 2.26 Å and 2 As at 2.36 Å. At a charge of −1, with two unpaired electrons and 84% of the atoms' spin on one Nb, it has 2 P at 2.44 Å and 2 As at 2.53 Å, where Si had 2 P at 2.26 Å and 2 As at 2.36 Å.", "These energies put the crystal 3 meV per atom above its competing phases of other formulas, which is within the functional's error, so it is taken as level with them, which narrows the chemical potentials' range or fixes them.", "At a charge of +1 the defect can capture an electron from the conduction-band bottom, which frees 1.23 eV. The atoms then move, by 1.6 amu^½ Å in mass-weighted distance, and give 0.09 eV to phonons, so the emission peaks at 1.14 eV. Of that relaxation, 0.03 eV is the correction for the cell's size, mostly for the ions' polarisation beyond it. The motion and its forces are only those within the cell. They relax too little within the cell for the phonons' energy to be told from noise, but by a classical estimate the band is 0.16 eV wide at half its height at 300 K. As it came, that energy is 33 meV, for a Huang–Rhys factor of 2.9, which is only for information. The two states' parabolas cross 3.4 eV up, which is the classical barrier to capture without light. Any error in HSE06's gap passes into these energies. With so little relaxation the barrier can't be told from noise either. In our tests in GaN, this method's emission peaks were 0.15 to 0.9 eV too low.", "With the Fermi level at the valence-band top, the formation energy is 8.57 eV at a charge of −3. By these runs that charge is never stable, and in a larger cell the defect may not keep it."], "on_the_method": {"known_error": "Twenty donors' levels were 0.15 eV from measured ones on average, but the seven deeper than 0.1 eV were 0.4 off and the worst 1.4; formation energies were 0.5 eV off for Schottky and Frenkel pairs, nearly all in halides, and a like calculation of neutral oxygen vacancies was 0.8 eV off."}}, "run_times": {"this_property": ["Our DFT code, r²SCAN single point (8 atoms, 60 k-points): 10 s on 4 vCPUs (AMD EPYC).", "Our DFT code, HSE06 single point with band energies (8 atoms, 80 k-points, bands at 4 k-points): 86 s on 16 vCPUs (AMD EPYC).", "Our DFT code, r²SCAN single point with band energies (8 atoms, 5×5×5 k-mesh, bands at 4 k-points): 13 s on 4 vCPUs (AMD EPYC).", "Our DFT code, r²SCAN DFPT Γ-point phonons, permittivity and Born charges with their ground state (8 atoms, 128 k-points, further k-points of its own for the field's response): 90 s on 16 vCPUs (AMD EPYC).", "pydefect, finite-size charge corrections, 21 runs: 2 to 3 s each on 4 vCPUs (AMD EPYC), summing to 46 s.", "Its runs, timed or not, include those on the perfect crystal, and any on an element, but not those behind its hull of competing phases."]}}